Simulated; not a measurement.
{"series": "The ions of Cu(NMe3)X, in the gas", "what_changes": "the ligand X", "about": "These values are gathered from the members' own records, and the series may have further members that aren't given here. A pair of members is compared in the methods that have both. The methods disagree on it if two put it in opposite orders, each by more than any stated margin, and it's otherwise too close to tell if one is within that margin. Signs are counted likewise. A percentage is null where the mean size is within the margin. Agreement between methods doesn't show that they're right.", "quantities": [{"quantity": "the vertical ionisation energy, in eV", "methods_and_checks": ["Single points in PySCF, in a triple-zeta basis with diffuse functions (quadruple zeta for CCSD(T)), on ωB97X-D3(BJ) structures, with a shared spin–orbit shift and, unless the value is vertical, zero-point energy. A member may never have been made. The check that follows covers only the members that are marked as within it. On 24 measured vertical ionisation energies of transition metals' compounds (d⁰ and d¹⁰ halides and oxides, metallocenes and two carbonyls), ωB97M-V is off by a mean of 0.22 eV (2.3%), which passes the limit of 5% that was set beforehand, as do its trends."], "members": [{"member": "CuCp(NMe3) (X = Cp)", "note": "The double hybrid lies 0.86 eV outside the other functionals' range for this value. Either side may be wrong, as where one determinant describes a species badly.", "ωB97M-V": 6.74, "PBE0-D3(BJ)": 6.59, "r²SCAN-D4": 6.5, "B2GP-PLYP-D3(BJ)": 7.6}, {"member": "CuCl(NMe3) (X = Cl)", "note": "The double hybrid lies 0.60 eV outside the other functionals' range for this value. Either side may be wrong, as where one determinant describes a species badly.", "ωB97M-V": 8.62, "PBE0-D3(BJ)": 8.44, "r²SCAN-D4": 8.36, "B2GP-PLYP-D3(BJ)": 9.22, "CCSD(T)": 8.82}, {"member": "Cu(acac)(NMe3) (X = acac, acetylacetonato)", "note": "The double hybrid lies 0.69 eV outside the other functionals' range for this value. Either side may be wrong, as where one determinant describes a species badly.", "ωB97M-V": 6.8, "PBE0-D3(BJ)": 6.52, "r²SCAN-D4": 6.37, "B2GP-PLYP-D3(BJ)": 7.49}], "agreement": {"margin": 0.05, "all methods": {"on_each_member's_sign": {"agree": 3, "disagree": 0}, "on_each_pair's_order": {"agree": 2, "disagree": 1}}, "PBE0-D3(BJ) against ωB97M-V": {"on_each_member's_sign": {"agree": 3, "disagree": 0}, "on_each_pair's_order": {"agree": 2, "disagree": 1}, "mean_difference": -0.203, "mean_absolute_difference_as_percent_of_the_mean_size": 2.8, "mean_absolute_difference_in_changes_between_members_as_percent_of_their_mean_size": 6.9}, "r²SCAN-D4 against ωB97M-V": {"on_each_member's_sign": {"agree": 3, "disagree": 0}, "on_each_pair's_order": {"agree": 2, "disagree": 1}, "mean_difference": -0.31, "mean_absolute_difference_as_percent_of_the_mean_size": 4.2, "mean_absolute_difference_in_changes_between_members_as_percent_of_their_mean_size": 10.1}, "B2GP-PLYP-D3(BJ) against ωB97M-V": {"on_each_member's_sign": {"agree": 3, "disagree": 0}, "on_each_pair's_order": {"agree": 2, "disagree": 1}, "mean_difference": 0.717, "mean_absolute_difference_as_percent_of_the_mean_size": 9.7, "mean_absolute_difference_in_changes_between_members_as_percent_of_their_mean_size": 13.8}}}, {"quantity": "the adiabatic ionisation energy, in eV", "methods_and_checks": ["Single points in PySCF, in a triple-zeta basis with diffuse functions (quadruple zeta for CCSD(T)), on ωB97X-D3(BJ) structures, with a shared spin–orbit shift and, unless the value is vertical, zero-point energy. A member may never have been made. Each ion has the lowest form that any start reached. Other isomers weren't searched for, and may lie lower. The check that follows covers only the members that are marked as within it. On 23 measured adiabatic ionisation energies of transition metals' compounds (small oxides, carbonyls, Cp compounds and three monofluorides), ωB97M-V is off by a mean of 0.22 eV (2.9%), which passes the limit of 5% that was set beforehand, as do its trends."], "members": [{"member": "CuCp(NMe3) (X = Cp)", "note": "The methods disagree on the form of CuCp(NMe3)⁺: another is lower in B2GP-PLYP-D3(BJ), by up to 0.74 eV. The double hybrid lies 0.75 eV outside the other functionals' range for this value. Either side may be wrong, as where one determinant describes a species badly.", "ωB97M-V": 6.62, "PBE0-D3(BJ)": 6.47, "r²SCAN-D4": 6.38, "B2GP-PLYP-D3(BJ)": 7.37}, {"member": "CuCl(NMe3) (X = Cl)", "note": "The double hybrid lies 0.76 eV outside the other functionals' range for this value. Either side may be wrong, as where one determinant describes a species badly.", "ωB97M-V": 8.52, "PBE0-D3(BJ)": 8.3, "r²SCAN-D4": 8.17, "B2GP-PLYP-D3(BJ)": 9.28, "CCSD(T)": 8.78}, {"member": "Cu(acac)(NMe3) (X = acac, acetylacetonato)", "note": "The double hybrid lies 0.61 eV outside the other functionals' range for this value. Either side may be wrong, as where one determinant describes a species badly.", "ωB97M-V": 6.36, "PBE0-D3(BJ)": 6.12, "r²SCAN-D4": 6.0, "B2GP-PLYP-D3(BJ)": 6.97}], "agreement": {"margin": 0.05, "all methods": {"on_each_member's_sign": {"agree": 3, "disagree": 0}, "on_each_pair's_order": {"agree": 3, "disagree": 0}}, "PBE0-D3(BJ) against ωB97M-V": {"on_each_member's_sign": {"agree": 3, "disagree": 0}, "on_each_pair's_order": {"agree": 3, "disagree": 0}, "mean_difference": -0.203, "mean_absolute_difference_as_percent_of_the_mean_size": 2.8, "mean_absolute_difference_in_changes_between_members_as_percent_of_their_mean_size": 4.2}, "r²SCAN-D4 against ωB97M-V": {"on_each_member's_sign": {"agree": 3, "disagree": 0}, "on_each_pair's_order": {"agree": 3, "disagree": 0}, "mean_difference": -0.317, "mean_absolute_difference_as_percent_of_the_mean_size": 4.4, "mean_absolute_difference_in_changes_between_members_as_percent_of_their_mean_size": 5.6}, "B2GP-PLYP-D3(BJ) against ωB97M-V": {"on_each_member's_sign": {"agree": 3, "disagree": 0}, "on_each_pair's_order": {"agree": 3, "disagree": 0}, "mean_difference": 0.707, "mean_absolute_difference_as_percent_of_the_mean_size": 9.9, "mean_absolute_difference_in_changes_between_members_as_percent_of_their_mean_size": 6.9}}}, {"quantity": "the adiabatic electron affinity, in eV", "methods_and_checks": ["Single points in PySCF, in a triple-zeta basis with diffuse functions (quadruple zeta for CCSD(T)), on ωB97X-D3(BJ) structures, with a shared spin–orbit shift and, unless the value is vertical, zero-point energy. A member may never have been made. Each ion has the lowest form that any start reached. Other isomers weren't searched for, and may lie lower. The check that follows covers only the members that are marked as within it. On 36 measured adiabatic electron affinities of transition metals' compounds (mostly oxides and carbonyls, with only two halides), ωB97M-V is off by a mean of 0.20 eV (9.8%), which passes the limit of 12% that was set beforehand, as do its trends."], "members": [{"member": "CuCp(NMe3) (X = Cp)", "note": "CuCp(NMe3)⁻ has 1 stretched or broken Cu–N bond (6.48 Å). Without the long bond, its pieces are C5H5Cu (Hirshfeld charge -0.95) and C3H9N (Hirshfeld charge -0.05). So this value isn't comparable with an intact ion's. In ωB97M-V the anion lies above the neutral and a free electron, so it's at best metastable.", "ωB97M-V": -0.6, "PBE0-D3(BJ)": -0.5, "r²SCAN-D4": -0.56, "B2GP-PLYP-D3(BJ)": -0.7}, {"member": "CuCl(NMe3) (X = Cl)", "note": "CuCl(NMe3)⁻ has 1 stretched or broken Cu–N bond (4.90 Å). Without the long bond, its pieces are CuCl (Hirshfeld charge -0.89) and C3H9N (Hirshfeld charge -0.11). So this value isn't comparable with an intact ion's. In ωB97M-V the anion lies above the neutral and a free electron, so it's at best metastable.", "ωB97M-V": -0.34, "PBE0-D3(BJ)": -0.26, "r²SCAN-D4": -0.32, "B2GP-PLYP-D3(BJ)": -0.51, "CCSD(T)": -0.62}, {"member": "Cu(acac)(NMe3) (X = acac, acetylacetonato)", "note": "The lowest form found of Cu(acac)(NMe3)⁻ doesn't hold its electron in ωB97M-V."}], "agreement": {"margin": 0.05, "all methods": {"on_each_member's_sign": {"agree": 2, "disagree": 0}, "on_each_pair's_order": {"agree": 1, "disagree": 0}}, "PBE0-D3(BJ) against ωB97M-V": {"on_each_member's_sign": {"agree": 2, "disagree": 0}, "on_each_pair's_order": {"agree": 1, "disagree": 0}, "mean_difference": 0.09, "mean_absolute_difference_as_percent_of_the_mean_size": 19.1, "mean_absolute_difference_in_changes_between_members_as_percent_of_their_mean_size": 7.7}, "r²SCAN-D4 against ωB97M-V": {"on_each_member's_sign": {"agree": 2, "disagree": 0}, "on_each_pair's_order": {"agree": 1, "disagree": 0}, "mean_difference": 0.03, "mean_absolute_difference_as_percent_of_the_mean_size": 6.4, "mean_absolute_difference_in_changes_between_members_as_percent_of_their_mean_size": 7.7}, "B2GP-PLYP-D3(BJ) against ωB97M-V": {"on_each_member's_sign": {"agree": 2, "disagree": 0}, "on_each_pair's_order": {"agree": 1, "disagree": 0}, "mean_difference": -0.135, "mean_absolute_difference_as_percent_of_the_mean_size": 28.7, "mean_absolute_difference_in_changes_between_members_as_percent_of_their_mean_size": 26.9}}}, {"quantity": "the peak of the total cross section for ionisation by electrons, in Å²", "methods_and_checks": ["The binary-encounter-Bethe (BEB) model, on PySCF's Hartree–Fock orbitals with its threshold moved to DFT's ionisation energy, or on G₀W₀'s levels from ωB97X-D3(BJ). Both have core potentials beyond Ne. On 1 measured peak cross section of a transition metal's compound, BEB on Hartree–Fock's levels is off by 0.30 Å² (2.0%), but that is too few to judge."], "members": [{"member": "CuCp(NMe3) (X = Cp)", "BEB on Hartree–Fock's levels": 24.3, "BEB on G₀W₀'s levels": 28.2}, {"member": "CuCl(NMe3) (X = Cl)", "BEB on Hartree–Fock's levels": 15.8, "BEB on G₀W₀'s levels": 17.9}, {"member": "Cu(acac)(NMe3) (X = acac, acetylacetonato)", "BEB on Hartree–Fock's levels": 27.2, "BEB on G₀W₀'s levels": 32.5}], "agreement": {"BEB on G₀W₀'s levels against BEB on Hartree–Fock's levels": {"on_each_member's_sign": {"agree": 3, "disagree": 0}, "on_each_pair's_order": {"agree": 3, "disagree": 0}, "mean_difference": 3.77, "mean_absolute_difference_as_percent_of_the_mean_size": 16.8, "mean_absolute_difference_in_changes_between_members_as_percent_of_their_mean_size": 28.1}}}, {"quantity": "the mean static electronic polarisability, in Å³", "methods_and_checks": ["ωB97M-V without its VV10 term, in PySCF, with all electrons in x2c-TZVPPall and diffuse functions. The polarisability is the electronic part alone, from the dipole in small static fields. The check that follows covers only the members that are marked as within it. On 16 measured polarisabilities (of hydrides, halides, three metallocenes and OsO4), ωB97M-V is off by a mean of 0.31 Å³ (3.6%), which passes the limit of 6% that was set beforehand, as do its trends."], "members": [{"member": "CuCp(NMe3) (X = Cp)", "ωB97M-V": 18.6}, {"member": "CuCl(NMe3) (X = Cl)", "ωB97M-V": 12.8}, {"member": "Cu(acac)(NMe3) (X = acac, acetylacetonato)", "ωB97M-V": 21.3}]}]}